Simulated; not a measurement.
{"formula": "HfPt7", "space_group": "I4/mmm", "property": "electric field gradients and quadrupole couplings", "method": {"name": "r²SCAN", "program": "dft", "known_error": "These runs use's own PAW data, which differ from the ground state's."}, "notes": ["The gradients are for atoms at rest. Vzz is the tensor's principal value of largest size. A coupling is the size of eQVzz/h, for the isotope's tabulated quadrupole moment Q (Stone, IAEA, INDC(NDS)-0833, 2021). A site's number counts its element's sites in the structure's order.", "Spin–orbit coupling is left out, which can move the gradients at and beside Hf and Pt. In our tests it moved some heavy elements' by next to nothing, and Bi's in Bi₂Se₃ by over half."], "caution": "Some of these results are doubtful; see the notes after them.", "structure": {"cell": {"a": 3.97, "c": 15.968}, "sites": [["Hf", "2a", 0, 0, 0], ["Pt", "2b", 0, 0, 0.5], ["Pt", "4e", 0, 0, 0.2547], ["Pt", "8g", 0, 0.5, 0.1232]], "relaxed_in": "r²SCAN", "starting_structure": "a calculated one from the Alexandria database"}, "values": {"sites": {"Hf": {"Vzz_1e21_V_per_m2": -4.73, "asymmetry": 0.0, "isotope": "177Hf", "quadrupole_coupling_size_MHz": 385, "highest_NQR_line_MHz": 82.5}, "Pt1": {"Vzz_1e21_V_per_m2": -8.39, "asymmetry": 0.0, "Vzz_axis": "along c"}, "Pt2": {"Vzz_1e21_V_per_m2": 1.34, "asymmetry": 0.0, "Vzz_axis": "along c"}, "Pt3": {"Vzz_1e21_V_per_m2": -3.36, "asymmetry": 0.67, "Vzz_axis": "at right angles to c"}}}, "ground_state": {"method": "r²SCAN", "program": "dft", "energy_above_hull_meV_per_atom": 27, "magnetic_order": "none"}, "notes_on_the_results": {"notes": ["At Pt2, a coarser mesh of k-points changes the gradient by 6%.", "By Löwdin's projections in the DFT code, Pt1's d orbitals hold 8.92 electrons, and dxy + dx²−y² − (dxz + dyz)/2 − dz² is +0.03, with z along the axis of Vzz; Pt2's d orbitals hold 9.00 electrons, and dxy + dx²−y² − (dxz + dyz)/2 − dz² is −0.03, with z along the axis of Vzz; Pt3's d orbitals hold 8.96 electrons, and dxy + dx²−y² − (dxz + dyz)/2 − dz² is +0.04, with z along the axis of Vzz. These counts move charge from anions to cations, so they compare only between sites with like neighbours, and to about 0.03 electron. A positive imbalance makes Vzz more positive, but uneven p orbitals, which aren't counted, often outweigh it.", "The gradient at Pt1, Pt2 and Pt3 is what is left of large parts that cancel.", "At Hf, a coarser mesh of k-points may change the gradient by up to a quarter, or by 0.04 × 10²¹ V/m² where it is small.", "We haven't compared a gradient at Pt1, Pt2 and Pt3 with measurement, so the known error doesn't cover it."]}, "run_times": {"this_property": ["r²SCAN single point with electric field gradients (8 atoms, 3,087 k-points): 99 s on 4 vCPUs (Intel Xeon).", "r²SCAN single point with electric field gradients on a coarser k-mesh as a check (8 atoms, 1,600 k-points): 83 s on 4 vCPUs (Intel Xeon).", "r²SCAN single point (8 atoms, 800 k-points): 35 s on 4 vCPUs (AMD EPYC).", "Together these used 14 vCPU-minutes."]}}